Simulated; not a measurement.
{"film": "RhSi", "face": "MnP-type RhSi(011)", "precursor": "RhH(PF3)4", "co_reactants": ["SiH2I2"], "about": "A calculated cycle of thermal atomic layer deposition (ALD), in growth on one face of the film itself, so it says nothing of nucleation on another material. Its values are calculated, and use a measurement only where they say so. The precursor and the process may never have been tried, and volatility wasn't calculated. * marks an adsorbed species, (g) a gas and (s) a solid. Formulas show which atoms are joined, and no multiple bonds.", "caveat": "In rev-vdW-DF2's tests of this slab with Cl, CO and an adatom, a finer k-mesh than the energies' moved an energy of adsorption by up to 0.02 eV (1.2%), and more held layers by 0.05 eV (3.8%), where the percentages are of those energies' mean size. The film is taken to be this form of the crystal, though it may grow in another, or be amorphous.", "series": ["Thermal ALD on MnP-type RhSi(011) with SiH2I2, in which the metal's precursor changes", "Thermal ALD on MnP-type RhSi(011) from RhH(PF3)4, in which the co-reactant changes", "Thermal ALD from RhH(PF3)4 and SiH2I2, in which the film or its face changes"], "conditions": "RhH(PF3)4 at 10 Pa for 2 s, then SiH2I2 at 100 Pa for 10 s, each followed by 5 s in vacuum.", "method": {"slab": "The slab was cut from the crystal at rev-vdW-DF2's lattice (a = 5.570, b = 3.107, c = 6.393 Å), and is 7.0 Å thick, with its lowest 50% of atoms held and Si outermost. In rev-vdW-DF2 it had the lowest surface energy of 38 endings of 9 low-index faces that aren't polar, each in its smallest cell, at chemical potentials midway between those of the film's equilibria with its two neighbouring solids.", "dft": "Plane-wave PAW DFT in our DFT code. Each adsorbed fragment and each step was calculated alone on a slab about 11 to 14 Å wide. Learned potentials proposed poses and paths, and rev-vdW-DF2 gave the structures and the adsorbates' harmonic vibrations. r²SCAN+rVV10, optB88-vdW and RPBE are single points on those. optB88-vdW is close kin to rev-vdW-DF2, so their agreement shows little. RPBE has no dispersion, and can leave a molecule unbound on those structures, which acts as a false barrier to its landing, so its kinetics means little for bulky precursors.", "network": "The steps were listed by rule: the loss of each ligand, the scissions of small fragments, chosen transfers of H and of ligands, and the ways to volatile products. A step outside that list may be faster. A metal complex or silane that any of our cycles doses is taken only in the pose in which it lands, even where a step makes it on the face. Some have a form that is lower by 0.2 to about 2 eV, so such a step can be far too slow.", "rates": "Harmonic transition-state theory, on the adsorbates' own modes less a saddle's lowest, with those under 50 cm⁻¹ raised to that, and ideal gases with their full entropy. There's no tunnelling, and equivalent paths count once. Diffusion and a molecule's landing in its adsorbed state are assumed to have no barrier. An atom joins or leaves a solid, with no barrier, as a bare adatom. On a flat face a lone one usually lies well above the solid, so the last ligand may leave more easily at a real step or island. A metal atom can also do so with one of the face's O, as at a kink, and in a further run with one halogen. Either can give etching, which may or may not be real. Where DFT's layers of a compound film's own elements, or of Al or Zn, gather into islands, atoms also pass straight between those and the solids, which can speed etching as well as growth, though a step's values are a lone adatom's. Other atoms first have to leave theirs.", "simulation": "Our own mean-field rate equations, with 15 sites a nm² and nothing fitted to measurements, ran from the clean face for up to 100 cycles. Residues can go on building up for thousands, so even a growth that isn't marked as still changing may later fall, or stop. By-products never return, one with a metal, Si or B but no C or H leaves no faster than its vapour pressure in that functional allows (where it isn't also a reactant, and the calculated solids and 100 Pa of O2 can make it up; RPBE's is often many powers of ten above the others', and can give false etching), and the face keeps its structure. In a cycle, residues stay on top and block the face, and a solid that their chemical potentials favour is only noted. The precursor was also run by itself, on the steps that all its cycles on this face share, and once more with its metal's carbides, nitrides, oxides and phosphides free to grow and one atomic layer of the film within reach. Any carbon of its own can also become graphite, with no barrier, in a third such run, and in no other. In those three its own O, and its N except on a nitride, are crowded as its other fragments are. No other solid has a surface of its own, so the model can miss the growth of an oxide that ends a real window. The cycles ended sooner only where they repeated exactly, or were very slow to integrate. Any others are marked as still changing if their deposit varied by over 5% plus 0.005 atoms a nm² in the last 30, unless they swing. A swing's mean can depend on the time steps. The metal and each calculated compound of the film's two elements can grow, with no barrier to nucleation or to mixing, though a bare metal atom reaches a compound only through its pure solid, and one atomic layer of the earlier film can react in each cycle, or in the whole of a reactant's run by itself. Many windows rest on that depth. Si or B that nothing takes up stays adsorbed, so its dose limits itself by assumption. Bare foreign adatoms that are under 1e-20 a site name no solid, unless the face also holds islands of them, or bare carbon chains.", "crowding": "A fragment's binding weakens as in DFT's layers of it, or of one with the same two or more atoms other than H, and steeply beyond the densest, which a small cell can make too sharp for a large ligand. Any other, and NH3, is raised by the layer's spreading pressure times its van der Waals footprint, and if it's volatile by at most its binding. Any attraction in DFT's layers is left out, unless single atoms gather into islands. A gas with a calculated vapour pressure counts as volatile above 1e-4 Pa, a sharp switch that can itself start or stop the growth. Only this cycle's own layers lend their curves, so another cycle on this face may crowd the same fragment differently. A molecule that may lie on top of the layer takes almost no room, so one that evaporates slowly can pile up past a layer. A metal complex's saddle is raised as its reactants are, and any other by the mean of its two sides. There are no hydrogen bonds between unlike species, so NH3 and H2O are hindered too much. In 5678 of our rev-vdW-DF2 calculations of a fragment or a saddle in a layer of another, made after this rule was chosen, the mean rise was 0.52 eV, and 0.80 eV by this rule, whose mean error was 0.50 eV (77% of the rises' mean size). 40% of those layers were of O, CO, Cl or F, and 75% on pure metals. A full layer can jam, since a step's products need their whole size in it, which can give a false lack of growth. Growth can be very sensitive to those sizes: making one residue 7% smaller cut one cycle's a hundredfold, and giving fragments that differ only in H their own sizes, in place of one, moved some onsets by over 200 K, in several functionals alike. The model also assumes that H crowds only H, that bare metal atoms crowd only each other, that a co-reactant's own O, N, halogen, Si, B, Al or Zn species crowd only each other (but for O beside a halide or oxide precursor), and that all the rest crowd each other. In DFT's layers those groups do crowd each other. The assumption stands in for a real layer's defects and for reactions on top of it, so the groups' amounts can add up to more than a real face holds. One further run has a single group."}, "checks_against_measurements": ["This model missed our pass mark against published processes (70% of each outcome right, and temperatures within 50 K, better than guessing their median and 75% in order). So did an earlier version, whose cases guided its changes. It ran at its own doses, on flat faces, and is fitted to no case, but wasn't built blind to any. Growth counted, self-limited or not, at any temperature that the paper tried, unless one foreign solid stayed favoured. The figures are rev-vdW-DF2's. Its new cases are too few for a pass. Of 6 processes that grew the metal, it grew it in 3, but all of those are just old cases with one more dose. In 6 that grew an oxide or a nitride, it grew no metal, but nothing else either. For 7 precursors, its temperatures of decomposition were a mean 219 K from the published ones (42% of the absolute temperature; +162 K with its sign), or 120 K (23%; +40 K) if their carbon can become graphite, against 85 K for guessing their median. Many of the published ones are only upper bounds, and one is disputed. On the old cases, which are no test of the changes, it grew the metal in 19 of the 24 that did (RPBE in 4, and rev-vdW-DF2 in 2 if every adsorbate crowds every other), and wrongly in 3 of the 11 that didn't. It was off by 78 K (16%; +58 K) in 18 lowest reported temperatures of growth, against 47 K for guessing, and by 267 K (50%; +255 K) in 8 of decomposition, or 126 K (24%; +37 K) with graphite, against 86 K. Temperatures outside 50 to 650 °C count as those ends, and without graphite 9 of the 15 precursors didn't decompose below 650 °C. Most of the processes that grew the metal burn the ligands of Ru, Rh or Ir, and none confirms the model's growth from a chloride, or of a silicide or an aluminide.", "Against the tabulated enthalpies of 26 whole reactions of 12 precursors (halides, carbonyls and RuO₄), for each molecule of precursor, the mean absolute error was 1.57 eV (47% of the mean size) in rev-vdW-DF2, 1.59 (47%) in r²SCAN+rVV10, 1.94 (57%) in optB88-vdW and 1.76 (52%) in RPBE. Every one was too far uphill in every method, so the methods' spread doesn't show this error. VASP repeated three of them in all but RPBE, and was a further 0.05 to 0.36 eV uphill (2% to 13% of the error). In rev-vdW-DF2, 93 differences between them of over 0.3 eV (5.1 on average) were 15% off, and 95% had the right sign. So rev-vdW-DF2 missed our pass mark (0.5 eV and 15%). For 3 that burn two precursors' ligands, the mean absolute error was 5.53 eV (8.9% of the mean size) in rev-vdW-DF2, 4.46 (7.1%) in r²SCAN+rVV10, 5.67 (9.1%) in optB88-vdW and 4.88 (7.8%) in RPBE. So rev-vdW-DF2 missed our pass mark (the same).", "Against 15 barriers of small molecules on Ru, Rh, Ir and NiAl, derived from measurements (three are those of functionals that match molecular beams, one of them RPBE), the mean absolute error was 0.41 eV (46% of the mean size) in rev-vdW-DF2, 0.50 (55%) in r²SCAN+rVV10, 0.35 (39%) in optB88-vdW and 0.16 (18%) in RPBE. On average rev-vdW-DF2 put the 7 from the gas 0.56 eV (77%) too low, the 5 splittings on the surface 0.29 eV (31%) too low and the 3 recombinations 0.28 eV (22%) too high. In rev-vdW-DF2, 29 differences between them of over 0.2 eV (0.87 on average) were 58% off, and 86% had the right sign. So rev-vdW-DF2 missed our pass mark (0.2 eV and 25%, with differences under 50% off and 85% right in sign). RPBE met it. Trends between faces are barely tested. No measured case had a halogen, a precursor or a large ligand, or was on Mo or a silicide.", "Against 9 binding energies of H, O and small molecules on Ru, Rh and Ir, derived from measurements, the mean absolute error was 0.33 eV (29% of the mean size) in rev-vdW-DF2, 0.49 (43%) in r²SCAN+rVV10, 0.33 (29%) in optB88-vdW and 0.29 (25%) in RPBE. In rev-vdW-DF2, all of them were too strong. RPBE's error is mostly that of NH₃ and two alkanes, which it binds too weakly or not at all. In rev-vdW-DF2, 7 differences between them of over 0.2 eV (0.61 on average) were 25% off, and 100% had the right sign. So rev-vdW-DF2 missed our pass mark (0.2 eV and 25%, with differences under 50% off and 85% right in sign). Trends between faces are barely tested. No measured case had a halogen, a precursor or a large ligand, or was on Mo or a compound."], "this_network": {"fragments": 62, "steps": {"with a saddle": 65, "with no saddle on their lowest proposed path": 10, "with an estimated top": 4, "dropped, since a fragment of theirs falls apart by itself": 3}, "layers": 10}, "how_steps_are_given": "Each functional's list is the reaction energy and the barrier (electronic, in eV), and log10 of the rate constant per second at 200, 300 and 400 °C. All are for the bare face, and count from reactants that lie apart, so crowding changes them. A rate is the constant times each reactant's coverage, and a landing's is for one site at its dose's pressure. The bonds and the prefactor are rev-vdW-DF2's, and the prefactor goes with the electronic barrier at 300 °C. The lists of fastest steps rank only scissions, chosen transfers and desorption, and not additions or most other reverse steps, which may be faster.", "cycle": {"simulation": "rev-vdW-DF2's at 400 °C", "outcome": "no growth of RhSi", "route": "A closed route for one unit of film, which doesn't run at any useful rate. It's pieced together from the commonest steps in any of that simulation's cycles, with a preference for taking up a co-reactant and for ordinary by-products.", "net": {"reaction": "RhH(PF3)4(g) + 2 SiH2I2(g) → RhSi(s) + SiI4(g) + 4 PF3(g) + 5/2 H2(g)", "electronic energy, and free energy at 200, 300 and 400 °C with each gas at 1 bar, in eV": {"rev-vdW-DF2": [0.1, -3.06, -3.65, -4.24], "r²SCAN+rVV10": [0.96, -2.2, -2.79, -3.38], "optB88-vdW": [0.21, -2.95, -3.54, -4.12], "RPBE": [0.09, -3.07, -3.66, -4.25]}, "agreement": "The functionals agree on the sign at 300 °C, where they differ by up to 0.87 eV, or 26% of its mean size.", "by_other_methods": {"about": "Enthalpy at 298 K, partly from measurement. The gases and the solid's free atoms are in each method, in Gaussians, with rev-vdW-DF2's vibrations. The atoms condense by their elements' measured enthalpies of sublimation (CRC Handbook, 2000), and a compound forms from its elements in rev-vdW-DF2. It has no spin–orbit coupling, whose lowering of a heavy atom would put deposition further downhill. No rate or simulation uses it. Against the tabulated enthalpies of 12 reductions of gaseous halides and oxides by H₂, the mean absolute error was 0.46 eV (20% of the mean size) in ωB97M-V, 0.55 (23%) in ωB97M(2) and 0.35 (15%) in CCSD(T). So ωB97M-V missed our pass mark (0.5 eV and 15%). On the 26 reactions by which the slabs' methods were checked, the mean absolute error was 0.72 eV (21% of the mean size) in ωB97M-V, 0.85 (25%) in ωB97M(2) and 0.32 (9.4%) in CCSD(T). On the 3 that burn ligands, the mean absolute error was 1.68 eV (2.7% of the mean size) in ωB97M-V, 1.68 (2.7%) in ωB97M(2) and 0.32 (2.1%) in CCSD(T) (on the 1 that gave a value). No scored case had Rh or Ir.", "enthalpy_at_25_°C_eV": {"CCSD(T)": 0.04, "ωB97M-V": -0.21, "ωB97M(2)": 0.35}}}, "doses": [{"dose": "RhH(PF3)4", "sum": "RhH(PF3)4(g) + Si* → RhSi(s) + 4 PF3(g) + 1/2 H2(g)", "steps": [{"step": "RhH(PF3)4(g) → RhH(PF3)4*", "rev-vdW-DF2": [-0.63, 0.0, 3.6, 3.5, 3.5], "r²SCAN+rVV10": [-0.79, 0.0, 3.6, 3.5, 3.5], "optB88-vdW": [-0.86, 0.0, 3.6, 3.5, 3.5], "RPBE": [0.37, 0.37, -5.3, -4.5, -3.8]}, {"step": "RhH(PF3)4* → Rh(PF3)4* + H*", "rev-vdW-DF2": [-0.92, 0.31, 9.7, 10.2, 10.5], "r²SCAN+rVV10": [-1.16, 0.24, 10.5, 10.8, 11.1], "optB88-vdW": [-0.87, 0.33, 9.5, 10.0, 10.4], "RPBE": [0.35, 0.78, 4.7, 6.1, 7.0], "bonds_at_the_saddle": "Rh–H 2.00 Å", "log10_prefactor": 12.9}, {"step": "Rh(PF3)4* → Rh(PF3)3* + PF3*", "note": "Its lowest proposed path had no saddle. Any further barrier is the height of a pose on that path over the lowest one.", "rev-vdW-DF2": [-1.72, 0.08, 11.7, 11.9, 12.0], "r²SCAN+rVV10": [-1.82, 0.05, 12.0, 12.1, 12.2], "optB88-vdW": [-1.67, 0.08, 11.7, 11.9, 12.0], "RPBE": [-2.32, 0.0, 12.7, 12.7, 12.7], "log10_prefactor": 12.5}, {"step": "Rh(PF3)3* → Rh(PF3)2* + PF3*", "rev-vdW-DF2": [-0.4, 0.69, 5.0, 6.3, 7.2], "r²SCAN+rVV10": [-0.34, 0.75, 4.3, 5.7, 6.7], "optB88-vdW": [-0.36, 0.7, 4.9, 6.2, 7.1], "RPBE": [-0.13, 0.87, 3.1, 4.7, 5.8], "bonds_at_the_saddle": "Rh–P 3.50 Å", "log10_prefactor": 12.3}, {"step": "Rh(PF3)2* → Rh(PF3)* + PF3*", "rev-vdW-DF2": [0.59, 1.4, -1.9, 0.7, 2.5], "r²SCAN+rVV10": [0.71, 1.55, -3.5, -0.7, 1.3], "optB88-vdW": [0.56, 1.37, -1.6, 0.9, 2.7], "RPBE": [0.5, 1.44, -2.4, 0.3, 2.1], "bonds_at_the_saddle": "Rh–P 3.66 Å", "log10_prefactor": 13.0}, {"step": "Rh(PF3)* → Rh* + PF3*", "rev-vdW-DF2": [0.69, 1.48, -3.2, -0.5, 1.4], "r²SCAN+rVV10": [0.76, 1.59, -4.4, -1.4, 0.6], "optB88-vdW": [0.68, 1.47, -3.1, -0.4, 1.5], "RPBE": [0.75, 1.65, -5.0, -2.0, 0.2], "bonds_at_the_saddle": "Rh–P 3.70 Å", "log10_prefactor": 12.5}, {"step": "PF3* → PF3(g)", "times": "4", "rev-vdW-DF2": [1.17, 1.17, 4.9, 6.8, 8.2], "r²SCAN+rVV10": [1.45, 1.45, 1.9, 4.4, 6.1], "optB88-vdW": [1.17, 1.17, 4.9, 6.8, 8.2], "RPBE": [0.59, 0.59, 11.2, 12.0, 12.6], "log10_prefactor": 17.2}, {"step": "2 H* → H2*", "times": "1/2", "note": "Its top is the highest of several saddles.", "rev-vdW-DF2": [0.52, 0.73, 6.4, 7.7, 8.5], "r²SCAN+rVV10": [0.69, 0.84, 5.3, 6.7, 7.7], "optB88-vdW": [0.55, 0.88, 4.9, 6.4, 7.5], "RPBE": [0.46, 0.84, 5.3, 6.7, 7.7], "bonds_at_the_saddle": "H–H 1.30 Å", "log10_prefactor": 14.1}, {"step": "H2* → H2(g)", "times": "1/2", "rev-vdW-DF2": [0.05, 0.05, 11.7, 11.7, 11.6], "r²SCAN+rVV10": [0.05, 0.05, 11.7, 11.7, 11.6], "optB88-vdW": [0.07, 0.07, 11.6, 11.5, 11.5], "RPBE": [-0.01, 0.0, 12.4, 12.3, 12.1], "log10_prefactor": 12.2}, {"step": "Rh* → Rh(s)", "reaction_energy_eV": {"rev-vdW-DF2": -0.7, "r²SCAN+rVV10": -0.77, "optB88-vdW": -0.65, "RPBE": -0.54}}, {"step": "Rh(s) + Si* → RhSi(s)", "reaction_energy_eV": {"rev-vdW-DF2": -1.22, "r²SCAN+rVV10": -1.42, "optB88-vdW": -1.15, "RPBE": -1.22}}]}, {"dose": "SiH2I2", "sum": "2 SiH2I2(g) → SiI4(g) + 2 H2(g) + Si*", "steps": [{"step": "SiH2I2(g) → SiH2I2*", "times": "2", "rev-vdW-DF2": [-0.77, 0.0, 4.7, 4.6, 4.6], "r²SCAN+rVV10": [-0.83, 0.0, 4.7, 4.6, 4.6], "optB88-vdW": [-0.83, 0.0, 4.7, 4.6, 4.6], "RPBE": [0.29, 0.29, -2.6, -1.9, -1.4]}, {"step": "SiH2I2* → SiHI2* + H*", "times": "2", "rev-vdW-DF2": [-1.41, 0.04, 12.0, 12.1, 12.1], "r²SCAN+rVV10": [-1.56, 0.05, 11.9, 12.0, 12.1], "optB88-vdW": [-1.31, 0.07, 11.7, 11.9, 11.9], "RPBE": [-1.32, 0.0, 13.0, 12.9, 12.9], "bonds_at_the_saddle": "Si–H 1.56 Å", "log10_prefactor": 12.5}, {"step": "SiHI2* → SiI2* + H*", "rev-vdW-DF2": [-0.2, 0.34, 10.2, 10.8, 11.2], "r²SCAN+rVV10": [-0.15, 0.4, 9.5, 10.2, 10.7], "optB88-vdW": [-0.23, 0.36, 9.9, 10.5, 11.0], "RPBE": [-0.15, 0.34, 10.2, 10.7, 11.2], "bonds_at_the_saddle": "Si–H 2.43 Å", "log10_prefactor": 13.7}, {"step": "SiHI2* → SiHI* + I*", "rev-vdW-DF2": [-0.31, 0.02, 12.4, 12.5, 12.5], "r²SCAN+rVV10": [-0.26, 0.03, 12.3, 12.4, 12.4], "optB88-vdW": [-0.3, 0.01, 12.5, 12.6, 12.6], "RPBE": [-0.16, 0.07, 11.9, 12.1, 12.2], "bonds_at_the_saddle": "Si–I 2.71 Å", "log10_prefactor": 12.7}, {"step": "SiHI* → SiI* + H*", "rev-vdW-DF2": [0.15, 0.3, 10.1, 10.5, 10.9], "r²SCAN+rVV10": [0.16, 0.41, 8.9, 9.5, 10.0], "optB88-vdW": [0.11, 0.3, 10.0, 10.5, 10.8], "RPBE": [-0.13, 0.41, 8.9, 9.5, 10.0], "bonds_at_the_saddle": "Si–H 1.97 Å", "log10_prefactor": 13.1}, {"step": "SiI* → Si* + I*", "rev-vdW-DF2": [-0.35, 0.13, 10.8, 11.1, 11.2], "r²SCAN+rVV10": [-0.31, 0.17, 10.4, 10.7, 11.0], "optB88-vdW": [-0.34, 0.15, 10.7, 10.9, 11.1], "RPBE": [-0.01, 0.21, 10.0, 10.4, 10.7], "bonds_at_the_saddle": "Si–I 2.67 Å", "log10_prefactor": 12.2}, {"step": "SiI2* + 2 I* → SiI4(g)", "note": "No minimum was found for SiI4*, whose pieces stand for it.", "rev-vdW-DF2": [3.36, 3.36, -18.4, -12.3, -8.1], "r²SCAN+rVV10": [3.45, 3.45, -19.3, -13.1, -8.8], "optB88-vdW": [3.3, 3.3, -17.7, -11.8, -7.7], "RPBE": [1.4, 1.4, 2.5, 4.9, 6.6], "log10_prefactor": 17.2}, {"step": "2 H* → H2*", "times": "2", "values": "as above"}, {"step": "H2* → H2(g)", "times": "2", "values": "as above"}]}]}, "competing_reactions": {"fastest_steps_of_each_reactant_and_ligand": {"RhH(PF3)4*": [{"step": "RhH(PF3)4* → RhH(PF3)4(g)", "rev-vdW-DF2": [0.63, 0.63, 11.2, 12.3, 13.0], "r²SCAN+rVV10": [0.79, 0.79, 9.6, 10.9, 11.8], "optB88-vdW": [0.86, 0.86, 8.8, 10.3, 11.3], "RPBE": [-0.37, 0.0, 13.0, 13.1, 13.1], "log10_prefactor": 17.8}, {"step": "RhH(PF3)4* → Rh(PF3)4* + H*", "values": "as above"}, {"step": "RhH(PF3)4* + H* → Rh(PF3)4* + H2*", "rev-vdW-DF2": [-0.4, 0.53, 6.8, 7.7, 8.3], "r²SCAN+rVV10": [-0.47, 0.45, 7.6, 8.4, 8.9], "optB88-vdW": [-0.32, 0.56, 6.5, 7.4, 8.1], "RPBE": [0.8, 1.11, 0.7, 2.6, 4.0], "bonds_at_the_saddle": "Rh–H 1.93 Å, H–H 0.98 Å", "log10_prefactor": 12.4}], "SiH2I2*": [{"step": "SiH2I2* → SiHI2* + H*", "values": "as above"}, {"step": "SiH2I2* → SiH2I2(g)", "rev-vdW-DF2": [0.77, 0.77, 9.0, 10.3, 11.2], "r²SCAN+rVV10": [0.83, 0.83, 8.4, 9.8, 10.8], "optB88-vdW": [0.83, 0.83, 8.4, 9.8, 10.8], "RPBE": [-0.29, 0.0, 13.0, 13.1, 13.1], "log10_prefactor": 17.1}, {"step": "SiH2I2* → SiH2I* + I*", "rev-vdW-DF2": [-1.65, 0.47, 7.8, 8.7, 9.3], "r²SCAN+rVV10": [-1.75, 0.56, 6.8, 7.9, 8.6], "optB88-vdW": [-1.5, 0.48, 7.6, 8.6, 9.2], "RPBE": [-1.39, 0.63, 6.1, 7.3, 8.1], "bonds_at_the_saddle": "Si–I 2.59 Å", "log10_prefactor": 12.8}], "PF3*": [{"step": "PF3* → PF2* + F*", "rev-vdW-DF2": [-0.85, 0.46, 7.5, 8.4, 8.9], "r²SCAN+rVV10": [-0.85, 0.55, 6.6, 7.6, 8.3], "optB88-vdW": [-0.88, 0.49, 7.3, 8.1, 8.8], "RPBE": [-0.83, 0.61, 5.9, 7.0, 7.8], "bonds_at_the_saddle": "P–F 1.81 Å", "log10_prefactor": 12.4}, {"step": "PF3* → PF3(g)", "values": "as above"}]}, "the_precursor_alone": {"about": "One dose and purge of the precursor on the clean face at 400 °C, in rev-vdW-DF2's simulation.", "gases_given_off_less_taken_up_per_nm2": {"PF3(g)": 1.6, "RhH(PF3)4(g)": -0.62, "H2(g)": 0.31}, "left_on_each_nm2": {"F*": 2.5, "P*": 0.83}, "one_of_its_routes": "3/2 RhSi(s) + RhH(PF3)4(g) → 1/2 Rh5Si3(s) + 4 PF3(g) + 1/2 H2(g)", "steps": [{"step": "RhH(PF3)4(g) → RhH(PF3)4*", "values": "as above"}, {"step": "RhH(PF3)4* → Rh(PF3)4* + H*", "values": "as above"}, {"step": "Rh(PF3)4* → Rh(PF3)3* + PF3*", "values": "as above"}, {"step": "Rh(PF3)3* → Rh(PF3)2* + PF3*", "values": "as above"}, {"step": "Rh(PF3)2* → Rh(PF3)* + PF3*", "values": "as above"}, {"step": "Rh(PF3)* → Rh* + PF3*", "values": "as above"}, {"step": "PF3* → PF3(g)", "times": "4", "values": "as above"}, {"step": "2 H* → H2*", "times": "1/2", "values": "as above"}, {"step": "H2* → H2(g)", "times": "1/2", "values": "as above"}, {"step": "Rh* → Rh(s)", "values": "as above"}, {"step": "5/2 RhSi(s) → 1/2 Rh5Si3(s) + Si*", "times": "3/5", "reaction_energy_eV": {"rev-vdW-DF2": 0.69, "r²SCAN+rVV10": 0.85, "optB88-vdW": 0.67, "RPBE": 0.67}}, {"step": "3/4 Rh(s) + Si* → 1/4 Rh3Si4(s)", "times": "4/3", "reaction_energy_eV": {"rev-vdW-DF2": -0.84, "r²SCAN+rVV10": -1.01, "optB88-vdW": -0.78, "RPBE": -0.84}}, {"step": "5/11 Rh3Si4(s) → 3/11 Rh5Si3(s) + Si*", "times": "11/15", "reaction_energy_eV": {"rev-vdW-DF2": 0.23, "r²SCAN+rVV10": 0.37, "optB88-vdW": 0.22, "RPBE": 0.23}}]}, "by_thermodynamics": {"about": "Each reactant's most favourable overall reaction by itself or with the film, whatever its rate, among the calculated solids and this network's gases, by rev-vdW-DF2's free energy at 300 °C.", "RhH(PF3)4": {"reaction": "3 RhSi(s) + RhH(PF3)4(g) → 4/3 Rh2P(s) + 4/3 RhP2(s) + 3 SiF4(g) + 1/2 H2(g)", "electronic energy, and free energy at 200, 300 and 400 °C with each gas at 1 bar, in eV": {"rev-vdW-DF2": [-9.03, -10.51, -10.79, -11.06], "r²SCAN+rVV10": [-9.44, -10.93, -11.2, -11.48], "optB88-vdW": [-9.39, -10.87, -11.15, -11.43], "RPBE": [-8.4, -9.88, -10.16, -10.43]}, "agreement": "The functionals agree on the sign at 300 °C, where they differ by up to 1.04 eV, or 10% of its mean size."}, "SiH2I2": {"reaction": "3/2 RhSi(s) + SiH2I2(g) → 1/2 Rh3Si4(s) + 1/2 SiI4(g) + H2(g)", "electronic energy, and free energy at 200, 300 and 400 °C with each gas at 1 bar, in eV": {"rev-vdW-DF2": [-0.13, -0.3, -0.33, -0.36], "r²SCAN+rVV10": [-0.1, -0.28, -0.31, -0.34], "optB88-vdW": [-0.08, -0.25, -0.28, -0.31], "RPBE": [0.03, -0.14, -0.17, -0.2]}, "agreement": "The functionals agree on the sign at 300 °C, where they differ by up to 0.16 eV, or 59% of its mean size."}}, "decomposition_in_the_gas": {"method": "Single points in Gaussian bases in our DFT code, on PBE0-D3(BJ) structures, for the single steps that a search with the learned potential OrbMol-v2 found likeliest. Saddles have transition-state theory's rates, and bonds that break without one a ceiling, from rejoining at every collision. The rates are for 10 Pa of the vapour in 100 Pa of N2, and are forward ones alone, so less is lost where the products rejoin. Surfaces, chains and routes of several steps aren't counted, and can be far faster. Against 5 measured rates of silanes' and aluminium alkyls' eliminations at high pressure, the rates were off by a mean factor of 18.1 in ωB97M-V, 19.8 in PBE0-D3(BJ) and 86.0 in r²SCAN-D4. As free-energy barriers, in ωB97M-V, 8 differences between them of over 0.2 eV (0.68 on average) were 29% off, and 100% had the right sign. So ωB97M-V missed our pass mark (tenfold, with differences under 50% off and 85% right in sign). No transition metal's rate was checked, nor the slowing at low pressure. These rates aren't in the simulation.", "RhH(PF3)4": {"fastest_at_400_°C": "RhH(PF3)4 → RhH(PF3)3 + PF3", "log10 of a ceiling on the calculated channels' forward rate per second at 200, 300 and 400 °C": {"ωB97M-V": [5.9, 6.6, 6.8], "PBE0-D3(BJ)": [5.0, 6.5, 6.7], "r²SCAN-D4": [4.2, 6.3, 6.7], "ωB97M(2)": [4.5, 6.4, 6.7], "CCSD(T)": [5.4, 6.5, 6.7]}}, "SiH2I2": {"fastest_at_400_°C": "SiH2I2 → SiHI + HI", "log10 of the calculated channels' forward rate per second at 200, 300 and 400 °C": {"ωB97M-V": [-13.2, -8.7, -5.7], "PBE0-D3(BJ)": [-14.2, -9.5, -6.2], "r²SCAN-D4": [-14.1, -9.3, -6.1], "ωB97M(2)": [-13.8, -9.3, -6.1], "CCSD(T)": [-13.5, -9.0, -5.8]}}}}, "simulated_growth": {"about": "Simulated every 25 °C. Growth is the metal's atoms a nm² in the last cycle, and counts from 0.15. It's unlimited, as in chemical vapour deposition, if it's over 30 or if a dose of the precursor by itself still deposits over a quarter as much after 200 to 1,900 s of it, on the shared steps, which lack any traps or routes that this cycle's add. That deposit may then still be changing, by tenfold or more. What one reactant deposits otherwise is named at about that share, and etching is a net loss of the metal. Such rates assume an endless supply of gas. Self-limited growth needn't be saturated, since the cycle may clear the residues that stop a reactant by itself. A window is where growth is self-limited, the metal's share of the deposit is within 9 at.% of the film's, the precursor doesn't go on depositing with its residues, and no foreign solid is named. One is named only if it's favoured at the end of every dose (in unlimited growth, of the precursor's), among the elements and the incomplete set of compounds, nearly all binary, that were calculated. The face also has to hold over one atom a nm² of each of its foreign elements, even if only in whole ligands, so a solid may be favoured within a window too. Of several, the one that gains most for each of its atoms is named, though another may be more stable. All four functionals put every checked deposition from a halide, a carbonyl or RuO4 too far uphill, by about half of its enthalpy's mean size, so a lack of growth, or etching, may be false even where they agree.", "doubt": "At 400 to 550 °C in r²SCAN+rVV10 the deposit's ratio of Si to Rh is over an eighth off 1, so some or all of it is another silicide or the metal, though it counts as RhSi. Any metal from the precursor by itself grows at this compound face's rates, though it would soon cover the face, so such growth may be false. Growth counts as self-limited at 650 °C in optB88-vdW, though it's unlimited at a lower temperature. Only thresholds tell the two apart, so it may still rise in step with the dose.", "rev-vdW-DF2": {"°C": [100, 150, 200, 250, 300, 350, 400], "Rh in a cycle": [0, 0, 0.027, 0.063, 0.076, 0.086, 0.095], "Si in a cycle": [0, 0, 0.036, 0.084, 0.1, 0.11, 0.13], "Rh from the precursor alone": [0, 0, 0, 0.022, 0.019, 0.026, 0.026], "still_changing_in_the_last_cycle": "50 and 225 to 275 °C", "at_400_°C_where_the_cycles_give_no_growth": {"left_on_each_nm2": {"Si*": 13, "P*": 4.0}, "most_limiting_step": "None was confirmed. Making RhH(PF3)4* → Rh(PF3)4* + H* ten times faster both ways raises the growth a few cycles later from 0.094 to 0.87, the most of 20 tried that pile up no residue, but that gain fades. Over the last 20 of 200 more cycles the mean growth is 0.11 with that haste, and 0.08 without. No other step was followed so long."}}, "r²SCAN+rVV10": {"°C": [100, 150, 200, 250, 300, 350, 400], "Rh in a cycle": [0, 0, 0, 0.053, 0.096, 0.13, 0.16], "Si in a cycle": [0, 0, 0, 0.071, 0.13, 0.18, 0.22], "Rh from the precursor alone": [0, 0, 0, 0.019, 0.029, 0.028, 0.032], "still_changing_in_the_last_cycle": "75 and 250 to 450 °C", "earlier_cycles_that_did_grow_where_the_last_doesn't,_if_ten_or_more": {"275 °C": 19, "300 °C": 35, "325 °C": 47, "350 °C": 67, "375 °C": 99}, "at_375_°C_where_the_cycles_give_no_growth": {"left_on_each_nm2": {"Si*": 14, "P*": 7.2}, "most_limiting_step": "RhH(PF3)4* → Rh(PF3)4* + H*, in the dose and purge of RhH(PF3)4. Its barrier on the bare face is 0.24 eV. Made ten times faster both ways, it raises the growth a few cycles later from 0.15 to 1.1, the most of 21 tried that pile up no residue. Over the last 20 of 200 more cycles the mean growth is 0.22 with that haste, and 0.035 without."}}, "optB88-vdW": {"°C": [100, 150, 200, 250, 300, 350, 400], "Rh in a cycle": [0, 0, 0.044, 0.061, 0.041, 0.056, 0.047], "Si in a cycle": [0, 0, 0.058, 0.081, 0.054, 0.075, 0.063], "Rh from the precursor alone": [0, 0, 0.0081, 0.024, 0.028, 0.021, 0.03], "still_changing_in_the_last_cycle": "225 to 650 °C", "earlier_cycles_that_did_grow_where_the_last_doesn't,_if_ten_or_more": {"225 °C": 70, "250 °C": 61, "275 °C": 44, "300 °C": 46, "325 °C": 48, "350 °C": 40, "375 °C": 31, "400 °C": 30}, "at_400_°C_where_the_cycles_give_no_growth": {"left_on_each_nm2": {"Si*": 13, "P*": 10}, "most_limiting_step": "RhH(PF3)4* → Rh(PF3)4* + H*, in the dose and purge of RhH(PF3)4. Its barrier on the bare face is 0.33 eV. Made ten times faster both ways, it raises the growth a few cycles later from 0.047 to 0.27, the most of 18 tried that pile up no residue. Over the last 20 of 200 more cycles the mean growth is 0.16 with that haste, and 0.029 without."}}, "RPBE": {"°C": [100, 150, 200, 250, 300, 350, 400], "Rh in a cycle": [0, 0, 0, 0, 0, 0, 0], "Si in a cycle": [0, 0, 0, 0, 0, 0, 0], "Rh from the precursor alone": [0, 0, 0, 0, 0, 0, 0], "still_changing_in_the_last_cycle": "500 to 525 °C", "at_400_°C_where_the_cycles_give_no_growth": {"left_on_each_nm2": {"Si*": 3.9}}}, "rev-vdW-DF2, if every adsorbate crowds every other": {"50 to 550 °C": "no growth of RhSi", "575 to 600 °C": "no growth of RhSi; the precursor by itself deposits more if its residues can form Rh2P", "625 to 650 °C": "no growth of RhSi, with solid SiP favoured; the precursor by itself deposits more if its residues can form Rh2P"}, "rev-vdW-DF2, if a metal atom can join or leave the film with one halogen, as at a kink": {"50 to 550 °C": "no growth of RhSi", "575 to 600 °C": "no growth of RhSi; the precursor by itself deposits more if its residues can form Rh2P", "625 to 650 °C": "unlimited growth; the precursor by itself deposits more if its residues can form Rh2P"}}, "one_simulated_cycle": {"about": "Cycle 100 of rev-vdW-DF2's simulation at 400 °C, on each nm². Only the largest amounts are given.", "doses": [{"dose": "RhH(PF3)4", "gases_given_off_less_taken_up": {"PF3(g)": 0.37, "RhH(PF3)4(g)": -0.095, "H2(g)": 0.047, "SiF2(g)": 0.018}, "left_after_its_purge": {"Si*": 13, "P*": 4.0}, "change_in_solids": {"Rh3Si4(s)": 0.026}}, {"dose": "SiH2I2", "gases_given_off_less_taken_up": {"SiH2I2(g)": -2.0, "H2(g)": 2.0, "SiI2(g)": 1.8, "HI(g)": 0.12, "SiI4(g)": 0.078, "I(g)": 0.011}, "left_after_its_purge": {"Si*": 13, "P*": 4.0}, "change_in_solids": {}}], "atoms_still_piling_up_in_each_cycle": {"P": 0.012}}, "simulated_window_up_to_400_°C": {"rev-vdW-DF2": "none", "r²SCAN+rVV10": "400 °C", "optB88-vdW": "none", "RPBE": "none", "agreement": "The functionals disagree on whether there is one.", "rev-vdW-DF2, if every adsorbate crowds every other": "none", "rev-vdW-DF2, if a metal atom can join or leave the film with one halogen, as at a kink": "none"}}